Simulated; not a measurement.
{"formula": "Rb2AgCaCl5", "space_group": "Cmc2_1", "property": "electric field gradients and quadrupole couplings", "method": {"name": "r²SCAN+rVV10", "program": "dft", "known_error": "In our tests on 74 crystals, 83 quadrupole couplings of various elements lay typically 10% from the measured ones, and within 25% four times in five, though small ones can be far off."}, "notes": ["The gradients are for atoms at rest. Vzz is the tensor's principal value of largest size. A coupling is the size of eQVzz/h, for the isotope's tabulated quadrupole moment Q (Stone, IAEA, INDC(NDS)-0833, 2021). A site's number counts its element's sites in the structure's order.", "The remaining notes are on the crystal's structure and ground state.", "r²SCAN+rVV10 puts Cu's and Ag's filled d levels too high, so such a compound's gap is typically 1 to 2 eV too narrow, and can close."], "caution": "Some of these results are doubtful; see the notes after them.", "structure": {"cell": {"a": 4.19, "b": 18.1, "c": 13.291}, "sites": [["Rb", "4a", 0, 0.1097, 0], ["Rb", "4a", 0, 0.1326, 0.3832], ["Ag", "4a", 0, 0.4862, 0.2252], ["Ca", "4a", 0, 0.2045, 0.6791], ["Cl", "4a", 0, 0.0566, 0.6322], ["Cl", "4a", 0, 0.2864, 0.0434], ["Cl", "4a", 0, 0.3087, 0.3145], ["Cl", "4a", 0, 0.3551, 0.6889], ["Cl", "4a", 0, 0.4961, 0.9105]], "relaxed_in": "r²SCAN+rVV10", "starting_structure": "a calculated one from the Alexandria database"}, "values": {"sites": {"Rb1": {"Vzz_1e21_V_per_m2": -4.06, "asymmetry": 0.31, "isotope": "87Rb", "quadrupole_coupling_size_MHz": 13.1, "highest_NQR_line_MHz": 6.66}, "Rb2": {"Vzz_1e21_V_per_m2": -2.13, "asymmetry": 0.73, "isotope": "87Rb", "quadrupole_coupling_size_MHz": 6.86, "highest_NQR_line_MHz": 3.73}, "Ag": {"Vzz_1e21_V_per_m2": 9.69, "asymmetry": 0.6}, "Ca": {"Vzz_1e21_V_per_m2": 1.24, "asymmetry": 0.14, "isotope": "43Ca", "quadrupole_coupling_size_MHz": 1.23, "highest_NQR_line_MHz": 0.262}, "Cl1": {"Vzz_1e21_V_per_m2": -4.17, "asymmetry": 0.83, "Vzz_axis": "at 76° to its shortest bond (to Ag)", "isotope": "35Cl", "quadrupole_coupling_size_MHz": 8.23, "highest_NQR_line_MHz": 4.56}, "Cl2": {"Vzz_1e21_V_per_m2": -3.52, "asymmetry": 0.75, "Vzz_axis": "along b", "isotope": "35Cl", "quadrupole_coupling_size_MHz": 6.95, "highest_NQR_line_MHz": 3.78}, "Cl3": {"Vzz_1e21_V_per_m2": 2.79, "asymmetry": 0.96, "Vzz_axis": "along a", "isotope": "35Cl", "quadrupole_coupling_size_MHz": 5.51, "highest_NQR_line_MHz": 3.15}, "Cl4": {"Vzz_1e21_V_per_m2": 4.54, "asymmetry": 0.36, "Vzz_axis": "along b (along its bonds to Ag and Ca)", "isotope": "35Cl", "quadrupole_coupling_size_MHz": 8.97, "highest_NQR_line_MHz": 4.58}, "Cl5": {"Vzz_1e21_V_per_m2": 7.69, "asymmetry": 0.07, "Vzz_axis": "along c (towards a neighbouring Ag)", "isotope": "35Cl", "quadrupole_coupling_size_MHz": 15.2, "highest_NQR_line_MHz": 7.6}}}, "ground_state": {"method": "r²SCAN+rVV10", "program": "dft", "energy_above_hull_meV_per_atom": 13, "magnetic_order": "none"}, "notes_on_the_results": {"notes": ["By Löwdin's projections, Cl1's p orbital along the axis of Vzz holds 1.90 electrons, and the two across it 1.85 each on average; Cl4's p orbital along the axis of Vzz holds 1.85 electrons, and the two across it 1.92 each on average; Cl5's p orbital along the axis of Vzz holds 1.84 electrons, and the two across it 1.95 each on average. These counts move charge from anions to cations, so they compare only between sites with like neighbours, and to about 0.03 electron. In our tests an imbalance of under 0.2 electron followed the gradient poorly.", "Where the asymmetry is near 1, Vzz's sign and axis say little.", "The remaining notes are on the crystal's structure and ground state.", "The crystal's relaxation moved far from the starting structure."]}, "run_times": {"this_property": ["r²SCAN+rVV10 single point with electric field gradients (18 atoms, 80 k-points): 20 s on 16 vCPUs (Intel Xeon).", "r²SCAN+rVV10 single point (18 atoms, 80 k-points): 43 s on 16 vCPUs (Intel Xeon).", "Together these used 17 vCPU-minutes."]}}